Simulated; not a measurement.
{"formula": "K2PbHgF6", "space_group": "P4mm", "property": "refractive index and optical absorption", "method": {"name": "r²SCAN by independent particles, moved to HSE06's gap, without excitons, local fields, phonons or spin–orbit coupling", "program": "dft", "known_error": "In our tests on 54 crystals with direct gaps over 1.2 eV, it missed the refractive index measured below the gap by 3% on average, while Abbe numbers were about a quarter too high, and absorption near the edge was often only half the measured."}, "notes": ["If p, d or f levels of Pb and Hg form a band edge, spin–orbit coupling mixes them, which can brighten a weak or forbidden transition, though not one that parity forbids, and can shrink the spread between polarisations.", "The onsets share the error of HSE06's gap. In our tests on 150 semiconductors to which it gave 1 to 4 eV, HSE06 missed the measured gap by 0.3 eV on average, and was up to about 1 eV too narrow in ionic ones.", "In our tests on five halides of Tl or Pb, HSE06's gap with the coupling was 0.4 to 1.0 eV narrower than the measured one.", "Coordinates of k are in the reciprocal axes of the conventional cell.", "The remaining notes are on the crystal's structure and ground state.", "Without spin–orbit coupling, the gap in r²SCAN of a halide of Tl or Pb is typically about 10% too narrow."], "caution": "Some of these results are doubtful; see the notes after them.", "values": {"refractive_index_at_long_wavelengths": 1.6, "electronic_permittivity": 2.55, "refractive_index_at_589_nm": 1.63, "refractive_index_at_589_nm_by_polarisation": {"across c": 1.63, "along c": 1.62}, "birefringence_at_long_wavelengths": 0.006, "birefringence_at_589_nm": 0.011, "abbe_number": 25, "onset_of_direct_absorption_at_1_per_μm_eV": 4.38, "onset_above_band_gap_eV": 1.35, "onset_of_direct_absorption_at_10_per_μm_eV": 4.47, "direct_absorption_at_589_nm_per_μm": 0, "efficiency_of_an_ideal_solar_cell_0.5_μm_thick_by_direct_absorption_percent": 0.0}, "structure": {"cell": {"a": 6.432, "c": 4.821}, "sites": [["K", "2c", 0.5, 0, 0], ["Pb", "1a", 0, 0, 0.4277], ["Hg", "1b", 0.5, 0.5, 0.3952], ["F", "1a", 0, 0, 0.9557], ["F", "1b", 0.5, 0.5, 0.8686], ["F", "4d", 0.2544, 0.2544, 0.3163]], "relaxed_in": "r²SCAN", "starting_structure": "a calculated one from the Alexandria database"}, "ground_state": {"method": "r²SCAN", "program": "dft", "energy_above_hull_meV_per_atom": 75, "magnetic_order": "none"}, "notes_on_the_results": {"notes": ["Every transition is moved up by 1.07 eV, which makes the least direct gap 4.38 eV, as in HSE06. The band gap in HSE06 is 3.03 eV, and without phonons nothing is absorbed between the two.", "The transition across r²SCAN's least direct gap, at a point near k = (0.5, 0.3, 0), is weak: its Kane energy 2|p|²/m is 0.67 eV, as a mean over polarisations (1.0 across c and 0.00 along c). The first transition at that point whose mean Kane energy is 1 eV or more lies 2.37 eV higher. But absorption is strong just above that gap, so the transition across the least direct gap doesn't describe the edge.", "Some polarisation reaches 1 per μm at 4.38 eV, and at 4.68 eV all of them do, a spread of 0.29 eV. By axis, it is first reached at 4.38 eV across c and 4.68 eV along c.", "Up to 11 eV, the mean ε₂, smoothed by 0.1 eV, has peaks of 2.3 at 4.7 eV, 1.3 at 5.8 eV, 2.7 at 6.5 eV and 1.4 at 9.7 eV.", "Sunlight (AM1.5G) offers 1.7 mA/cm² above the band gap of 3.03 eV, of which a film 500 nm thick on a mirror, with no reflection at its front, absorbs 0.0 by direct transitions. With only the radiative loss of a perfect absorber with that gap, a film's efficiency would be 0.0%. With so indirect a gap a real film also absorbs with a phonon's help, as silicon does, and could be far more efficient.", "Spin–orbit coupling, which is left out, narrows the least direct gap by 0.08 eV, and may move the onsets by as much."]}, "run_times": {"this_property": ["HSE06 single point with band energies (10 atoms, 54 k-points, bands at 5 k-points): 20 s on 16 vCPUs (Intel Xeon).", "r²SCAN single point with independent-particle optics (10 atoms, 72 k-points, 36-point k-mesh for the optics, 86 bands, k·p interpolation between the k-points): 25 s on 4 vCPUs (Intel Xeon).", "r²SCAN single point with independent-particle optics (10 atoms, 72 k-points, 1 k-point for the optics, 19 empty bands): 12 s on 4 vCPUs (Intel Xeon).", "Together these used 7.8 vCPU-minutes."]}}